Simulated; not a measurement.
{"formula": "Ba5SrO6", "space_group": "C2/m", "property": "spin–orbit splittings at the band edges", "method": {"name": "r²SCAN with spin–orbit coupling", "program": "dft", "known_error": "In our tests on 11 semiconductors with no atom heavier than tellurium, r²SCAN's split-off energies were typically 5% under the measured ones (in Carrier and Wei, arXiv:cond-mat/0403409), while its gaps are usually too narrow, and its spin splittings have had only one test against measurement (Sakano et al., arXiv:1205.3005)."}, "notes": ["The bands, and so the gap, were made self-consistent with spin–orbit coupling, with no atom moved.", "The crystal has an inversion, which with time reversal keeps every level twofold, so no band's spins are split.", "Coordinates of k are in the reciprocal axes of the conventional cell.", "The remaining notes are on the crystal's structure and ground state.", "The gap in r²SCAN is typically 20 to 30% too narrow, by our tests."], "structure": {"cell": {"a": 6.717, "b": 11.636, "c": 6.706, "beta": 109.49}, "sites": [["Ba", "2a", 0, 0, 0], ["Ba", "4g", 0, 0.3355, 0], ["Ba", "4h", 0, 0.1672, 0.5], ["Sr", "2d", 0, 0.5, 0.5], ["O", "4i", 0.2611, 0, 0.7451], ["O", "8j", 0.2415, 0.3398, 0.7441]], "relaxed_in": "r²SCAN", "starting_structure": "a calculated one from the Alexandria database"}, "values": {"r²SCAN_gap_without_the_coupling_eV": 2.52, "r²SCAN_gap_with_the_coupling_eV": 2.49, "valence_top_at": "zone-boundary point k = (0, 1, 0)", "conduction_bottom_at": "zone-boundary point k = (0, 1, 0)", "valence_spin_splitting_meV": 0, "valence_spin_splitting_coefficient_α_eV_Å": 0, "conduction_spin_splitting_meV": 0, "conduction_spin_splitting_coefficient_α_eV_Å": 0}, "ground_state": {"method": "r²SCAN", "program": "dft", "energy_above_hull_meV_per_atom": 13, "magnetic_order": "none"}, "notes_on_the_results": {"notes": ["Without the coupling, the valence edge at the zone-boundary point k = (0, 1, 0) has three levels within 175 meV. With it, the second pair of levels there lies 136 meV lower than the first, and the third 325 meV lower. The closest fit to one threefold level has a split-off energy of 223 meV. That doesn't count as a value, since without the coupling another level lies only 230 meV beyond them, and may be among those pairs.", "Without the coupling, the conduction edge isn't a threefold level that lies clear of the other bands, so it gets no split-off energy."]}, "run_times": {"this_property": ["r²SCAN+SOC single point with band energies (12 atoms, 36 k-points, with a search for the band edges): 2.0 min on 16 vCPUs (AMD EPYC)."]}}